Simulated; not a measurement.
{"formula": "VSb", "space_group": "Pnma", "property": "Bader charges", "method": {"name": "r²SCAN, with Bader's analysis of the density", "program": "our DFT code", "known_error": "In our tests on over 100 crystals, our DFT code's and VASP's mean charges of an element differed by 0.01 e in the median, and by about 0.3 e at most, in perchlorates, where our DFT code's match a calculation with all the electrons."}, "notes": ["A Bader charge is not an oxidation state: in a salt it's usually smaller, and in an alloy it also counts how the atoms share the space.", "Our own script averages the atoms' charges, and gives any maximum of the density on a bond between two like atoms of a non-metal or metalloid to those atoms.", "The values leave out spin–orbit coupling.", "The remaining notes are on the crystal's structure and ground state.", "r²SCAN can choose the wrong magnetic order, or give one to a crystal that really has none."], "caution": "The crystal's structure or ground state is in some doubt; see the notes after the results.", "structure": {"cell": {"a": 6.14, "b": 3.879, "c": 6.935}, "sites": [["V", "4c", 0.0034, 0.25, 0.204], ["Sb", "4c", 0.2042, 0.25, 0.5776]], "relaxed_in": "r²SCAN", "starting_structure": "a calculated one from the Open Quantum Materials Database"}, "values": {"mean_charges_e": {"V": 0.93, "Sb": -0.93}, "mean_basin_volumes_Å3": {"V": 12.7, "Sb": 28.6}}, "ground_state": {"method": "r²SCAN", "program": "our DFT code", "energy_above_hull_meV_per_atom": 10, "magnetic_order": "antiferromagnetic"}, "notes_on_the_results": {"notes": ["The remaining notes are on the crystal's structure and ground state.", "The crystal lies 10 meV per atom above another structure of this formula, one from the Materials Project in space group Cmcm.", "In its magnetic order, a distortion strains the crystal by up to 0.6% and shifts atoms by up to 0.04 Å, which is averaged out in the structure that is given.", "Without a U, the gap in r²SCAN of a compound with moments on an open d shell can be several times too narrow."]}, "run_times": {"this_property": ["Our DFT code, r²SCAN single point with Bader charges (16 atoms, 120 k-points, spin-polarised): 18 s on 16 vCPUs (AMD EPYC)."]}}